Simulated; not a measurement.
{"title": "Selective deposition: Ru(EtCp)₂ [bis(ethylcyclopentadienyl)ruthenium] on a layer of the inhibitor IMe [1,3-dimethylimidazol-2-ylidene] on methylated amorphous SiO₂ (a model of SiOCH), with 2.8 Si–CH₃ and 1.4 OH per nm²", "layer": {"each_molecule_binds_by": "IMe + H* → C₅H₉N₂*", "molecules_in_the_full_cell": 1, "molecules_per_nm2": 0.7, "note": "The layer is taken as given here, whether or not it would form and last at a process's temperature."}, "notation": "A star marks what is bound to the surface, and an inhibitor's group is written as its formula in square brackets.", "series": [{"series": "Selective deposition: Ru(EtCp)₂ [bis(ethylcyclopentadienyl)ruthenium] on a layer of IMe [1,3-dimethylimidazol-2-ylidene] on each surface", "what_changes": "the surface"}, {"series": "Selective deposition: each precursor on a layer of IMe [1,3-dimethylimidazol-2-ylidene] on methylated amorphous SiO₂ (a model of SiOCH), with 2.8 Si–CH₃ and 1.4 OH per nm²", "what_changes": "the precursor"}, {"series": "Selective deposition: Ru(EtCp)₂ [bis(ethylcyclopentadienyl)ruthenium] on a layer of each inhibitor on methylated amorphous SiO₂ (a model of SiOCH), with 2.8 Si–CH₃ and 1.4 OH per nm²", "what_changes": "the inhibitor"}], "method": {"slab": "The slab was cut from a glass that the learned potential PET-MAD-S 1.6 quenched from the melt, and that r²SCAN+rVV10 relaxed to zero stress. Its lower part is held, and the cut bonds there are capped with H or OH. That potential chose which silanols to condense, and CH₃ then took the place of four of the six OH that were left. One OH lies in the open, and the other is sheltered, on a Si that also bears a CH₃. r²SCAN+rVV10 relaxed that, and found none of a learned potential's annealed forms lower. Learned potentials proposed the layer's packing. For this record DFT relaxed all but the 34 held atoms of the slab's 124 (Si₂₉C₉H₂₈N₂O₅₆), in a periodic cell of 12.05 by 12.04 Å at 91° (1.45 nm²) that is 30 Å high.", "dft": "Plane-wave PAW DFT in our DFT code, with a cutoff of 540 eV (around which the plane waves fade out), the Γ point alone, Gaussian smearing of 0.01 eV and a dipole correction. Each gas is one molecule in a box, at the same cutoff. Structures were converged on r²SCAN+rVV10's own forces, to 0.05 eV/Å, or at worst 0.1, unless a doubt says otherwise, by our optimiser, in which a learned potential only chooses the next point. Each energy is then a single point with a search for lower electronic states, magnetic ones included. The values in HSE06-D3(BJ), optB88-vdW, rev-vdW-DF2 and ωB97M-V are such single points on r²SCAN+rVV10's structures, and not those methods' own minima or saddles. VASP 6.6.1 repeated r²SCAN+rVV10's single points, with its own PAW datasets and a cutoff of 600 eV.", "search": "The structures were proposed by the potential PET-MAD (PET-MAD-S 1.6, learned from r²SCAN without spin), with D3(BJ) added. For binding, the whole precursor was dropped on the layer from up to 32 starts, and the lowest were briefly annealed with the layer. A reaction's own start counts as bound too, unless the potential's way in to it has a hump that would hinder it. A lower start behind such a hump is noted, or listed as a reaction if it binds by over 1.8 eV. Each search's energies count from the lowest, in DFT, of a few forms of the layer alone, among them any lower one that it had itself made. These reactions were searched, unless a note says otherwise: the sort that is fastest on the clean face and up to two others, at the roomiest places that the layer leaves, and the likeliest of a few sorts of attack on the inhibitor. For each, the precursor was lowered into the layer from up to 32 starts, held with its bonds half made, and annealed. The lowest structures were climbed to saddles, or scanned along those bonds. Where the top was low, the precursor was also drawn back out by stages, to look for a higher point on its way in. DFT then converged the best path's top and its products, but didn't follow the path between them. A saddle has a negative curvature in DFT along the reacting bonds, and may have soft unstable motions besides. Where none was reached, the top is a structure that springs held, without the springs' energy, which can lie above or below the true saddle. Where the way in has a top too, the values are for the one whose free energy at 500 K is estimated to be higher, and each rate takes whichever is higher by its own method and temperature. A second learned potential also annealed some of the best structures, and its structure is used where DFT found that clearly lower. A lower pose or path, or another reaction altogether, may exist.", "states": "All of these are r²SCAN+rVV10's, unless a key names another method. An atom's number is its place in the cell, and a bonded neighbour is any atom within about 1.3 times the sum of the covalent radii, which at a saddle can be a mere contact. Energies count from the surface before the step, with any arriving gas far away. A slab's gap and edges are those of the whole thin slab at its k-points, surface states and underside included, so they aren't the material's own. The dipole is the whole cell's, and is positive where its positive end is on top. The room above a site is the mean distance to the inhibitors' nearest heavy atom from points 1.5, 3 and 4.5 Å above it, each counted up to 6 Å. Positions are those of the precursor and the atoms that hold it, with the vacuum along +z.", "rates": "Rates are by transition-state theory, from each named method's energies on r²SCAN+rVV10's structures, with a value for each temperature. The spread is the range of the methods' logarithms. rev-vdW-DF2 and optB88-vdW are close kin, so their agreement shows little. Gases are ideal, with their translation, rigid rotation, symmetry number and spin. Estimated vibrations come from a rule of ours, which turns a gas's rigid motions into soft vibrations and is fitted to calculated ones, so their prefactors are only typical ones. On 919 calculated states, most of them outside that fit, it misses the free energy's thermal part by 12% on average (about 13-fold in a rate at 280 °C), and by far more with bulky ligands, so it's shifted to match a like calculated state where there is one. For a bulky precursor that is bonded or reacting on an insulator's layer, that shift instead comes from fits of ours to how tightly its structure is held, made on about 4,000 calculated states. With each face left out in turn, they miss those states' thermal part by 5% on average (about threefold in a rate at 250 °C). They're less sure in the most crowded states, and at a top that is no saddle. Every site is taken to cover 0.2 nm², to match the calculated one, to ignore its neighbours and to trap each molecule that strikes it while it's empty. Desorption follows from that by detailed balance. “At once” marks a constant over kT/h, about 10¹³ s⁻¹, where this theory fails and no spread is given. A reaction's rate is how fast an unreacted site is converted for good, if that were its only reaction. A product can fall back until its by-product leaves, or until a further step uses it up, which is assumed to take a second. Only the time that a site spends unreacted is counted, so a rate can exceed that step's. The rate includes the wait for a molecule, so it can't exceed the collisions, and methods that all reach that limit may still differ on the barrier. Tunnelling, other conformers and a weakly bound molecule's free gliding are left out, so the spread isn't the whole error. These are single steps on an ideal face, and not rates of growth."}, "known_errors": ["A second check judged r²SCAN+rVV10's mean errors by pass marks that we fixed beforehand. Its measurements are mostly of small molecules, and its desorptions mostly of weakly bound ones, near 200 K. The 55 free-energy barriers to desorption from metals were 22% off, mostly too high, which passes, but is no better than guessing one value for all (rev-vdW-DF2 was 30% off, mostly too low, and misses). Without Au and Ag r²SCAN+rVV10's error is 32%, which would miss. The 31 on bare oxides and graphite were 18% off, which passes (rev-vdW-DF2 was 29% off, and misses). The 20 prefactors of desorption were 1.5 decades off, mostly too high, which only just passes, but is no better than guessing one value for all. The 16 free-energy barriers to a first reaction on metals were 26% off, mostly too low, which misses (rev-vdW-DF2 was 26% off, mostly too low, and misses). The 14 free-energy barriers to a layer's decomposition on metals were 51% off, mostly too high, which misses, and is no better than guessing one value for all (rev-vdW-DF2 was 50% off, and misses). The worst was four times too high, in a perfect layer that left its fragments no free site, and 3 more layers gave no value. The 10 chances that a precursor reacts at a collision were 4.2 decades off, too high in 8, which misses, and is no better than guessing one value for all (rev-vdW-DF2 was 4.0 decades off, too high in 8, and misses). About half of those references are our estimates from the dose that saturates a face, whereas the calculation is for its best site. The 12 chances that H₂ or CH₄ reacts at a collision with a metal were 1.6 decades off, too high in 12, which passes (rev-vdW-DF2 was 1.0 decades off, too high in 10, and passes). The 43 full layers' densities were 27% off, which misses. On metals the outcome was right for 42 of 43 molecules that react on heating, and 18 of 27 that leave whole, which misses. Another 5 of its slowest cases hadn't ended. No rate was checked for a precursor of Mo, Ru or Hf, on a native oxide, or for any precursor on a layer.", "The layer is one packing in a small periodic cell, on an ideal slab, and a missing molecule repeats in every cell. A real layer has a range of gaps, and boundaries and dirt, and can spread aside to make room. A co-reactant can also change it, as by hydrolysing a silane's remaining ligands. So these numbers don't say whether a real film grows. No barrier in a layer has been checked against a measurement.", "Forty cases on layers were searched again, from another seed and with twice the effort. In r²SCAN+rVV10, 76 bound states moved by 0.06 eV on average (5% of the binding), and three were lower by 0.2 to 0.9 eV. 126 reactions' tops moved by 0.15 eV (13% of their mean distance from the gas's level): 12 were lower by 0.2 to 1.3 eV, and 14 higher by 0.2 to 1.0. Both searches share their potentials and their rules for sites, and can miss the same path.", "Outside the rates, energies are electronic ones, extrapolated to no smearing, with no zero-point, thermal or entropy terms and no spin–orbit coupling. They hold for this slab and coverage, and the slab's size wasn't varied for this case.", "These are calculated steps on ideal slabs, and no forecast of whether or where a film grows, even where the methods agree. A rule that we built on such steps called 22 of 50 published cases of selective deposition rightly (44%), where always saying “no selectivity” gets 25.", "The SiOCH slab may not be in its lowest form. "], "doubts": ["This is one patch of 1.5 nm² of one glass, whose sites differ from each other and from other patches'. It has strained small rings, and hollows about 5 Å deep. Its methyls are all on top, where a real low-k film also has them inside, and often pores."], "run_times": ["annealing of the layer with the learned potential PET-MAD and D3(BJ) (124 atoms): 361 s on 16 vCPUs (AMD EPYC).", "search for the precursor's poses on the layer with the learned potential PET-MAD and D3(BJ) (157 atoms): 959 s on 16 vCPUs (AMD EPYC).", "search for the precursor's reaction in the layer with the learned potential PET-MAD and D3(BJ) (157 atoms): 2,357 s on 16 vCPUs (AMD EPYC).", "r²SCAN+rVV10 relaxation of a molecule in our DFT code, with the learned potential PET-MAD choosing the steps, 2 runs (33 atoms): 48 to 336 s each on 16 vCPUs (AMD EPYC).", "r²SCAN+rVV10 single point of a molecule in our DFT code, with a search for lower electronic states (33 atoms): 36 s on 16 vCPUs (AMD EPYC).", "r²SCAN+rVV10 relaxation in our DFT code, with the learned potential PET-MAD choosing the steps, 7 runs (124 to 157 atoms): 30 to 305 s each on 16 vCPUs (AMD EPYC, Intel Xeon).", "anneals by molecular dynamics, and relaxations with a learned potential, and not DFT, 2 runs (157 atoms): 75 to 177 s each on one shared H100.", "r²SCAN+rVV10 single point in our DFT code, with a search for lower electronic states, 5 runs (124 to 157 atoms): 50 to 238 s each on 16 vCPUs (AMD EPYC, Intel Xeon).", "r²SCAN+rVV10 search for a saddle in our DFT code, with the learned potential PET-MAD choosing the steps (157 atoms): 364 s on 16 vCPUs (Intel Xeon).", "r²SCAN+rVV10 relaxation of a molecule in our DFT code, with the learned potential PET-MAD choosing the steps (17 atoms): 26 s on 8 vCPUs (AMD EPYC).", "r²SCAN+rVV10 single point of a molecule in our DFT code, with a search for lower electronic states (17 atoms): 52 s on 8 vCPUs (AMD EPYC).", "rev-vdW-DF2 single point in our DFT code, with a search for lower electronic states (124 atoms): 41 s on 16 vCPUs (AMD EPYC).", "optB88-vdW single point in our DFT code, with a search for lower electronic states (124 atoms): 39 s on 16 vCPUs (AMD EPYC).", "HSE06-D3(BJ) single point in our DFT code, with a search for lower electronic states (124 atoms): 16 s on one H100.", "ωB97M-V single point in our DFT code, with a search for lower electronic states (124 atoms): 28 s on one H100.", "rev-vdW-DF2 single point of a molecule in our DFT code, with a search for lower electronic states (33 atoms): 32 s on 16 vCPUs (AMD EPYC).", "optB88-vdW single point of a molecule in our DFT code, with a search for lower electronic states (33 atoms): 22 s on 16 vCPUs (AMD EPYC).", "HSE06-D3(BJ) single point of a molecule in our DFT code, with a search for lower electronic states (33 atoms): 10 s on one H200.", "ωB97M-V single point of a molecule in our DFT code, with a search for lower electronic states (33 atoms): 20 s on one H200.", "rev-vdW-DF2 single point of a molecule in our DFT code, with a search for lower electronic states (17 atoms): 24 s on 8 vCPUs (AMD EPYC).", "optB88-vdW single point of a molecule in our DFT code, with a search for lower electronic states (17 atoms): 18 s on 8 vCPUs (AMD EPYC).", "HSE06-D3(BJ) single point of a molecule in our DFT code, with a search for lower electronic states (17 atoms): 34 s on 8 vCPUs (AMD EPYC).", "ωB97M-V single point of a molecule in our DFT code, with a search for lower electronic states (17 atoms): 67 s on 8 vCPUs (AMD EPYC).", "rev-vdW-DF2 single points on 4 structures in our DFT code, with a search for lower electronic states (157 atoms): 351 s on 16 vCPUs (Intel Xeon).", "optB88-vdW single points on 4 structures in our DFT code, with a search for lower electronic states (157 atoms): 226 s on 16 vCPUs (AMD EPYC).", "HSE06-D3(BJ) single points on 4 structures in our DFT code, with a search for lower electronic states (157 atoms): 79 s on one H100.", "ωB97M-V single points on 4 structures in our DFT code, with a search for lower electronic states (157 atoms): 185 s on one H100."]}